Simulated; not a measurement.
{"formula": "GdB6", "space_group": "Pm-3m", "property": "magnetic ground state among collinear orders", "method": {"name": "r²SCAN", "program": "dft", "known_error": "On compounds whose moments are Gd's in our tests, it told rightly whether a magnet has a net moment or is an antiferromagnet in 74 of 88, and gave a net moment to 14 of the 68 antiferromagnets. Its competing phases and elements may have used one too. Put on one zero, their energies agreed within 0.13 meV per atom in nine of ten, but about one magnetic run in fifty ended in another state."}, "notes": ["The moments are spins alone, and a site's is that within a sphere whose radius is about 0.4 of its atom's shortest bond.", "r²SCAN can choose the wrong magnetic order in a metal."], "caution": "Some of these results are doubtful; see the notes after them.", "values": {"magnetic_order": "antiferromagnetic", "kind_of_order_is_decided_in_this_method": true, "net_moment_μB_per_formula_unit": 0.0, "site_moments_μB": {"Gd": [6.97, -6.97]}, "list_of_orders": [{"order": "the ground state's order (spins opposed in 2/3 of the Gd–Gd pairs at 4.10 Å)", "energy_meV_per_magnetic_atom": -14.7}, {"order": "spins opposed in 1/3 of the Gd–Gd pairs at 4.10 Å", "energy_meV_per_magnetic_atom": -5.8}, {"order": "parallel spins", "energy_meV_per_magnetic_atom": 0}, {"order": "spins opposed in all of the Gd–Gd pairs at 4.10 Å", "energy_meV_per_magnetic_atom": 0.4}]}, "structure": {"cell": {"a": 4.1}, "sites": [["Gd", "1a", 0, 0, 0], ["B", "6f", 0.1991, 0.5, 0.5]], "relaxed_in": "r²SCAN", "starting_structure": "a measured one from the Crystallography Open Database"}, "measured": ["The measured magnetic order is antiferromagnetic, at low temperature (quoted by Ramazashvili, arXiv:0809.1893, 2008).", "The measured ordered moment of its Gd atoms is 6.9 μB, by neutron diffraction (quoted by Xu et al., Physical Review B, 2019).", "A real order can be non-collinear, or repeat over a longer distance than any of the few arrangements that are calculated.", "An ordered moment that is measured by neutrons includes the orbital part, and in an antiferromagnet is lowered by zero-point fluctuations of the spins, while a calculated one is the spin within a sphere."], "ground_state": {"method": "r²SCAN", "program": "dft", "energy_above_hull_meV_per_atom": 0}, "notes_on_the_results": {"notes": ["By their coarse meshes of k-points, the list's energies can be several meV off.", "Spins are opposed in 2/3 of the Gd–Gd pairs at 4.10 Å and in 2/3 at 5.80 Å. The spins form alternating (110) layers, 2.9 Å apart.", "This is the lowest state found from four collinear starts. The list's distances and energies, per Gd, are from rougher runs with fewer k-points, on the structure relaxed from parallel spins. With the full k-points, and relaxed only where that promised a gain, this state lies 14.6 meV per Gd below parallel spins. Relaxing this order promised next to no gain, so its structure is the one to which the parallel start relaxed."]}}